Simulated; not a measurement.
{"formula": "CrNiRu", "space_group": "P2_1/m", "property": "altermagnetism and spin splitting", "method": {"name": "r²SCAN", "program": "dft", "known_error": "Its classing of a given order agreed with a second analysis for all 137 antiferromagnets in our tests, so it is as sure as the calculated order and structure."}, "notes": ["In the calculated order, spins are opposed in all of the Cr–Cr pairs at 2.61 Å and in none at 3.61 Å. The real crystal's pattern can be another.", "The remaining notes are on the crystal's structure and ground state.", "r²SCAN puts the magnetic metals Cr, Fe and Co too low in energy beside many of their compounds, so one that has been made can seem unstable, most of all where that element is among its competing phases.", "r²SCAN can give a metal moments that are too large, or that the real one lacks, and can choose the wrong order."], "values": {"is_altermagnet": false, "largest_spin_moment_within_a_sphere_μB": 2.14}, "structure": {"cell": {"a": 4.477, "b": 4.138, "c": 4.56, "beta": 119.79}, "sites": [["Cr", "2e", 0.003, 0.25, 0.1768], ["Ni", "2e", 0.3505, 0.25, 0.847], ["Ru", "2e", 0.6743, 0.25, 0.489]], "relaxed_in": "r²SCAN", "starting_structure": "a calculated one from the Alexandria database"}, "ground_state": {"method": "r²SCAN", "program": "dft", "energy_above_hull_meV_per_atom": 88, "magnetic_order": "antiferromagnetic"}, "notes_on_the_results": {"notes": ["It isn't an altermagnet, since a translation takes one spin's atoms to the other's, which makes the two spins' bands the same at every k-point. None of the orders that were searched is one."]}}